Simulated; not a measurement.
{"formula": "Ge3N4", "space_group": "P6_3/m", "property": "core-level shift in X-ray photoemission", "of": {"line": "N 1s", "reference": "TiN, in space group 225"}, "method": {"name": "r²SCAN without spin–orbit coupling, with a core electron taken out of one atom in a supercell of 126 atoms, and the valence electrons relaxed (ΔSCF). Our own script subtracts the reference crystal's result", "program": "VASP 6.6.1, with our DFT code and pydefect 0.10.1 for a charged supercell's images", "known_error": "In our tests on 31 lines of mostly covalent crystals with a gap and no oxygen or halogen, it missed the measured shifts by 0.3 eV on average, usually too high, and by about 0.9 in diamond, AlN and ZnS, while in ionic oxides most shifts were about 1 eV too high."}, "notes": ["The hole leaves the supercell charged. The screening part includes a correction of +0.36 eV for its periodic images, with the electrons' permittivity of 4.7 to 4.9 that our DFT code gives in r²SCAN.", "Counted from the valence band's top, as the known error's measurements of such crystals are too, a shift tells as much of that top as of the atom's charge. Counted from the Fermi level, as most spectra are, the line would lie higher by up to that top's real distance from the conduction band. The top is r²SCAN's, whose error differs between kinds of state, so a small shift between two crystals with unlike tops may be the functional's.", "The sites of N are numbered as the structure lists them, and a value without a site is the mean over its atoms.", "A positive shift is a higher binding energy than the reference's. The initial-state part is from the level's depth in the ground state, and the screening part is positive where the hole is screened less well than in the reference. Satellites, vibrations and surfaces are left out.", "The level's depth is from the crystal's own cell, and the screening part from two runs of the supercell with the same settings, with the hole and without. There the hole's atom is a species of its own, and the others may have softer PAW files.", "The reference was calculated at its measured structure.", "The remaining notes are on the crystal's structure and ground state.", "The gap in r²SCAN is typically 20 to 30% too narrow, by our tests."], "values": {"binding_energy_from_the_valence_band_top_eV": 396.29, "binding_energy_shift_eV": -0.88, "initial_state_part_eV": -2.05, "screening_part_eV": 1.17, "binding_energy_from_the_valence_band_top_by_site_eV": {"N1": 396.02, "N2": 396.38}, "binding_energy_shift_by_site_eV": {"N1": -1.15, "N2": -0.79}, "initial_state_part_by_site_eV": {"N1": -2.32, "N2": -1.97}, "screening_part_by_site_eV": {"N1": 1.17, "N2": 1.17}, "counted_from": "the valence band's top", "reference_counted_from": "the Fermi level"}, "structure": {"cell": {"a": 8.044, "c": 3.08}, "sites": [["Ge", "6h", 0.1714, 0.4063, 0.25], ["N", "2c", "1/3", "2/3", 0.25], ["N", "6h", 0.3306, 0.3028, 0.25]], "relaxed_in": "r²SCAN", "starting_structure": "a calculated one from the Materials Project"}, "ground_state": {"method": "r²SCAN", "program": "our DFT code", "energy_above_hull_meV_per_atom": 0, "magnetic_order": "none"}, "run_times": {"this_property": ["Our DFT code, r²SCAN DFPT permittivity and Born charges with their ground state (14 atoms, 160 k-points, 160-point k-mesh for the density and further k-points of its own for the field's response): 12 s on 16 vCPUs (AMD EPYC).", "pydefect, image-charge correction: 1 s on 4 vCPUs (AMD EPYC).", "Its runs, timed or not, include those on its reference."]}}